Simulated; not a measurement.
{"material": "amorphous Hf₀.₉Ca₀.₁O₁.₉ on 4H-SiC", "family": "amorphous insulators on GaN and silicon carbide", "design": {"channel": "4H-SiC", "host": "Hf", "guest": "Ca", "share": 0.1, "nitrogen": 0}, "what": "one periodic stack of amorphous Hf₀.₉Ca₀.₁O₁.₉ and 4H-SiC(0001), with two interfaces", "formula": "Ca3Hf29C120H24O73Si120", "method": "Quenched from the melt with the learned potential PET-MAD, and partly relaxed in r²SCAN with the channel's inner planes held. The barriers use this stack's line-up, HSE06 edges for the channel, and dielectric-dependent PBE0 edges for the vibrating glass. The channel is two mirrored halves, whose backs are capped with hydrogen and face each other across a gap.", "check_against_measurements": {"summary": "Barriers for holes were compared with 18 photoemission values from three groups, mostly of simple oxides on GaN. A change of insulator within one group's values was 0.63 eV off, against 1.03 eV for predicting no change, but among the metal oxides alone it was hardly better than predicting no change. Barriers for electrons failed the same check (1.6 eV off, no better than no change), and oxynitrides, the interface's own dipole and the other properties are unchecked.", "properties": {"barrier for holes": {"bar": "missed, with an error in a change of 0.63 eV, where 0.5 was allowed and predicting no change gives 1.03", "least_change_taken_as_resolved": "0.65 eV"}}, "failed": {"barrier for electrons": "an error in a change of 1.63 eV, against a bar of 0.50 and 1.60 for predicting no change"}}, "known_limit": "Against 12 measured cases on GaN and SiC, ten of this method's conduction edges were within about 0.8 eV, as often high as low. MgO's was about 3 eV too low, and that of an oxide of Al and Ti 1.5 eV too high. So a change in the barrier for electrons between insulators was no better than predicting none.", "caveats": ["By our own rule, a cell is partly crystallised if its cations' strongest Bragg peak is over half a perfect crystal's. Glassy ones have 0.15 to 0.4 of it, and some lie between.", "The hybrid's gaps of these glasses can miss those of real films by about 2 eV either way. Silica's is 9.9 eV against a measured 8.9 (Afanas'ev and Stesmans, 2000), and MgO's barriers on GaN are 2.3 eV for holes and 0.1 for electrons, against a measured 1.2 and 2.8 (Supardan and colleagues, 2019)."], "against_photoemission": "This very pair wasn't compared. In the check's HfO₂ on 4H-SiC, the insulator's conduction edge over the channel's valence edge is 0.23 eV above one group's measured value, and the barrier for holes is 0.57 eV above one group's measured value. This design may miss by another amount.", "quench_ps": 13.8, "partly_crystallised": false, "strongest_bragg_peak_of_the_cations": 0.252, "barriers_ev": {"electrons": 0.465, "holes": 2.637}, "r2scan_gap_at_one_k_point_ev": 2.426, "largest_force_left_ev_angstrom": 0.038, "structure_from_learned_potential": {"lattice_angstrom": [[9.228, 5.328, 0.0], [-9.228, 5.328, 0.0], [0.0, 0.0, 43.859]], "sites_fractional": [["Si", 0.9987, 0.5034, 0.625], ["Si", 0.1698, 0.8369, 0.6254], ["Si", 0.9981, 0.0006, 0.6266], ["Si", 0.1698, 0.3386, 0.6261], ["Si", 0.3356, 0.664, 0.6286], ["Si", 0.3301, 0.1682, 0.6243], ["Si", 0.5044, 0.5033, 0.6238], ["Si", 0.6655, 0.8361, 0.6255], ["Si", 0.5015, 0.0085, 0.6254], ["Si", 0.6686, 0.3384, 0.6247], ["Si", 0.8354, 0.6754, 0.6253], ["Si", 0.8381, 0.172, 0.6261], ["C", 0.1699, 0.668, 0.6124], ["C", 0.3345, 0.0041, 0.6101], ["C", 0.1638, 0.1694, 0.6117], ["C", 0.335, 0.5016, 0.6111], ["C", 0.4973, 0.8356, 0.6126], ["C", 0.4996, 0.3339, 0.6103], ["C", 0.667, 0.6714, 0.6101], ["C", 0.8339, 0.003, 0.6115], ["C", 0.6714, 0.1714, 0.6112], ["C", 0.834, 0.5049, 0.6106], ["C", 0.0039, 0.8392, 0.6106], ["C", 0.003, 0.3373, 0.6113], ["Si", 0.1677, 0.6669, 0.5684], ["Si", 0.3334, 0.0006, 0.5674], ["Si", 0.1657, 0.1669, 0.5679], ["Si", 0.3332, 0.5005, 0.5678], ["Si", 0.4988, 0.8332, 0.5685], ["Si", 0.4999, 0.3332, 0.5674], ["Si", 0.6668, 0.6677, 0.5675], ["Si", 0.8335, 0.0004, 0.568], ["Si", 0.6678, 0.1673, 0.5678], ["Si", 0.8335, 0.5009, 0.5677], ["Si", 0.0008, 0.8347, 0.5678], ["Si", 0.0005, 0.3338, 0.5678], ["C", 0.1667, 0.5, 0.5532], ["C", 0.3333, 0.8333, 0.5532], ["C", 0.1667, 1.0, 0.5532], ["C", 0.3333, 0.3333, 0.5532], ["C", 0.5, 0.6667, 0.5532], ["C", 0.5, 0.1667, 0.5532], ["C", 0.6667, 0.5, 0.5532], ["C", 0.8333, 0.8333, 0.5532], ["C", 0.6667, 1.0, 0.5532], ["C", 0.8333, 0.3333, 0.5532], ["C", 0.0, 0.6667, 0.5532], ["C", 0.0, 0.1667, 0.5532], ["Si", 0.1667, 0.5, 0.51], ["Si", 0.3333, 0.8333, 0.51], ["Si", 0.1667, 1.0, 0.51], ["Si", 0.3333, 0.3333, 0.51], ["Si", 0.5, 0.6667, 0.51], ["Si", 0.5, 0.1667, 0.51], ["Si", 0.6667, 0.5, 0.51], ["Si", 0.8333, 0.8333, 0.51], ["Si", 0.6667, 1.0, 0.51], ["Si", 0.8333, 0.3333, 0.51], ["Si", 0.0, 0.6667, 0.51], ["Si", 0.0, 0.1667, 0.51], ["C", 0.1667, 0.6667, 0.4956], ["C", 0.3333, 0.0, 0.4956], ["C", 0.1667, 0.1667, 0.4956], ["C", 0.3333, 0.5, 0.4956], ["C", 0.5, 0.8333, 0.4956], ["C", 0.5, 0.3333, 0.4956], ["C", 0.6667, 0.6667, 0.4956], ["C", 0.8333, 0.0, 0.4956], ["C", 0.6667, 0.1667, 0.4956], ["C", 0.8333, 0.5, 0.4956], ["C", 0.0, 0.8333, 0.4956], ["C", 0.0, 0.3333, 0.4956], ["Si", 0.1667, 0.6667, 0.4526], ["Si", 0.3333, 0.0, 0.4526], ["Si", 0.1667, 0.1667, 0.4526], ["Si", 0.3333, 0.5, 0.4526], ["Si", 0.5, 0.8333, 0.4526], ["Si", 0.5, 0.3333, 0.4526], ["Si", 0.6667, 0.6667, 0.4526], ["Si", 0.8333, 0.0, 0.4526], ["Si", 0.6667, 0.1667, 0.4526], ["Si", 0.8333, 0.5, 0.4526], ["Si", 0.0, 0.8333, 0.4526], ["Si", 0.0, 0.3333, 0.4526], ["C", 1.0, 0.5, 0.4384], ["C", 0.1667, 0.8333, 0.4384], ["C", 0.0, 0.0, 0.4384], ["C", 0.1667, 0.3333, 0.4384], ["C", 0.3333, 0.6667, 0.4384], ["C", 0.3333, 0.1667, 0.4384], ["C", 0.5, 0.5, 0.4384], ["C", 0.6667, 0.8333, 0.4384], ["C", 0.5, 1.0, 0.4384], ["C", 0.6667, 0.3333, 0.4384], ["C", 0.8333, 0.6667, 0.4384], ["C", 0.8333, 0.1667, 0.4384], ["Si", 1.0, 0.5, 0.3952], ["Si", 0.1667, 0.8333, 0.3952], ["Si", 0.0, 0.0, 0.3952], ["Si", 0.1667, 0.3333, 0.3952], ["Si", 0.3333, 0.6667, 0.3952], ["Si", 0.3333, 0.1667, 0.3952], ["Si", 0.5, 0.5, 0.3952], ["Si", 0.6667, 0.8333, 0.3952], ["Si", 0.5, 1.0, 0.3952], ["Si", 0.6667, 0.3333, 0.3952], ["Si", 0.8333, 0.6667, 0.3952], ["Si", 0.8333, 0.1667, 0.3952], ["C", 0.1667, 0.6667, 0.3808], ["C", 0.3333, 0.0, 0.3808], ["C", 0.1667, 0.1667, 0.3808], ["C", 0.3333, 0.5, 0.3808], ["C", 0.5, 0.8333, 0.3808], ["C", 0.5, 0.3333, 0.3808], ["C", 0.6667, 0.6667, 0.3808], ["C", 0.8333, 0.0, 0.3808], ["C", 0.6667, 0.1667, 0.3808], ["C", 0.8333, 0.5, 0.3808], ["C", 0.0, 0.8333, 0.3808], ["C", 0.0, 0.3333, 0.3808], ["H", 0.1667, 0.6667, 0.3564], ["H", 0.3333, 0.0, 0.3564], ["H", 0.1667, 0.1667, 0.3564], ["H", 0.3333, 0.5, 0.3564], ["H", 0.5, 0.8333, 0.3564], ["H", 0.5, 0.3333, 0.3564], ["H", 0.6667, 0.6667, 0.3564], ["H", 0.8333, 0.0, 0.3564], ["H", 0.6667, 0.1667, 0.3564], ["H", 0.8333, 0.5, 0.3564], ["H", 0.0, 0.8333, 0.3564], ["H", 0.0, 0.3333, 0.3564], ["Si", 0.0013, 0.5021, 0.0002], ["Si", 0.1679, 0.8301, 0.0008], ["Si", 0.0062, 0.9997, 0.0008], ["Si", 0.1637, 0.3277, 0.9979], ["Si", 0.3363, 0.6689, 0.0001], ["Si", 0.34, 0.168, 0.0], ["Si", 0.5086, 0.5059, 0.9978], ["Si", 0.6676, 0.8348, 0.0008], ["Si", 0.5017, 0.0014, 0.0016], ["Si", 0.6711, 0.3348, 0.0002], ["Si", 0.8348, 0.6693, 0.9992], ["Si", 0.8353, 0.1652, 0.9998], ["C", 0.1695, 0.6663, 0.0149], ["C", 0.3341, 0.9996, 0.0147], ["C", 0.1716, 0.1676, 0.014], ["C", 0.3343, 0.4979, 0.0118], ["C", 0.5018, 0.8349, 0.0151], ["C", 0.5036, 0.3364, 0.0134], ["C", 0.6692, 0.6691, 0.0146], ["C", 0.8375, 0.9998, 0.0141], ["C", 0.6699, 0.1672, 0.0145], ["C", 0.8347, 0.5024, 0.0141], ["C", 0.0024, 0.8326, 0.0145], ["C", 0.0015, 0.3334, 0.0135], ["Si", 0.1672, 0.6666, 0.0576], ["Si", 0.3332, 0.9999, 0.0577], ["Si", 0.1677, 0.1672, 0.0572], ["Si", 0.3333, 0.4991, 0.0563], ["Si", 0.5001, 0.8334, 0.0578], ["Si", 0.5005, 0.3343, 0.057], ["Si", 0.667, 0.6668, 0.0573], ["Si", 0.8341, 0.9999, 0.0574], ["Si", 0.6675, 0.1669, 0.0575], ["Si", 0.8333, 0.5006, 0.0572], ["Si", 0.0, 0.833, 0.0575], ["Si", 0.0004, 0.3333, 0.057], ["C", 0.1667, 0.5, 0.0716], ["C", 0.3333, 0.8333, 0.0716], ["C", 0.1667, 1.0, 0.0716], ["C", 0.3333, 0.3333, 0.0716], ["C", 0.5, 0.6667, 0.0716], ["C", 0.5, 0.1667, 0.0716], ["C", 0.6667, 0.5, 0.0716], ["C", 0.8333, 0.8333, 0.0716], ["C", 0.6667, 1.0, 0.0716], ["C", 0.8333, 0.3333, 0.0716], ["C", 0.0, 0.6667, 0.0716], ["C", 0.0, 0.1667, 0.0716], ["Si", 0.1667, 0.5, 0.1148], ["Si", 0.3333, 0.8333, 0.1148], ["Si", 0.1667, 1.0, 0.1148], ["Si", 0.3333, 0.3333, 0.1148], ["Si", 0.5, 0.6667, 0.1148], ["Si", 0.5, 0.1667, 0.1148], ["Si", 0.6667, 0.5, 0.1148], ["Si", 0.8333, 0.8333, 0.1148], ["Si", 0.6667, 1.0, 0.1148], ["Si", 0.8333, 0.3333, 0.1148], ["Si", 0.0, 0.6667, 0.1148], ["Si", 0.0, 0.1667, 0.1148], ["C", 0.1667, 0.6667, 0.1292], ["C", 0.3333, 0.0, 0.1292], ["C", 0.1667, 0.1667, 0.1292], ["C", 0.3333, 0.5, 0.1292], ["C", 0.5, 0.8333, 0.1292], ["C", 0.5, 0.3333, 0.1292], ["C", 0.6667, 0.6667, 0.1292], ["C", 0.8333, 0.0, 0.1292], ["C", 0.6667, 0.1667, 0.1292], ["C", 0.8333, 0.5, 0.1292], ["C", 0.0, 0.8333, 0.1292], ["C", 0.0, 0.3333, 0.1292], ["Si", 0.1667, 0.6667, 0.1722], ["Si", 0.3333, 0.0, 0.1722], ["Si", 0.1667, 0.1667, 0.1722], ["Si", 0.3333, 0.5, 0.1722], ["Si", 0.5, 0.8333, 0.1722], ["Si", 0.5, 0.3333, 0.1722], ["Si", 0.6667, 0.6667, 0.1722], ["Si", 0.8333, 0.0, 0.1722], ["Si", 0.6667, 0.1667, 0.1722], ["Si", 0.8333, 0.5, 0.1722], ["Si", 0.0, 0.8333, 0.1722], ["Si", 0.0, 0.3333, 0.1722], ["C", 1.0, 0.5, 0.1865], ["C", 0.1667, 0.8333, 0.1865], ["C", 0.0, 0.0, 0.1865], ["C", 0.1667, 0.3333, 0.1865], ["C", 0.3333, 0.6667, 0.1865], ["C", 0.3333, 0.1667, 0.1865], ["C", 0.5, 0.5, 0.1865], ["C", 0.6667, 0.8333, 0.1865], ["C", 0.5, 1.0, 0.1865], ["C", 0.6667, 0.3333, 0.1865], ["C", 0.8333, 0.6667, 0.1865], ["C", 0.8333, 0.1667, 0.1865], ["Si", 1.0, 0.5, 0.2296], ["Si", 0.1667, 0.8333, 0.2296], ["Si", 0.0, 0.0, 0.2296], ["Si", 0.1667, 0.3333, 0.2296], ["Si", 0.3333, 0.6667, 0.2296], ["Si", 0.3333, 0.1667, 0.2296], ["Si", 0.5, 0.5, 0.2296], ["Si", 0.6667, 0.8333, 0.2296], ["Si", 0.5, 1.0, 0.2296], ["Si", 0.6667, 0.3333, 0.2296], ["Si", 0.8333, 0.6667, 0.2296], ["Si", 0.8333, 0.1667, 0.2296], ["C", 0.1667, 0.6667, 0.244], ["C", 0.3333, 0.0, 0.244], ["C", 0.1667, 0.1667, 0.244], ["C", 0.3333, 0.5, 0.244], ["C", 0.5, 0.8333, 0.244], ["C", 0.5, 0.3333, 0.244], ["C", 0.6667, 0.6667, 0.244], ["C", 0.8333, 0.0, 0.244], ["C", 0.6667, 0.1667, 0.244], ["C", 0.8333, 0.5, 0.244], ["C", 0.0, 0.8333, 0.244], ["C", 0.0, 0.3333, 0.244], ["H", 0.1667, 0.6667, 0.2684], ["H", 0.3333, 0.0, 0.2684], ["H", 0.1667, 0.1667, 0.2684], ["H", 0.3333, 0.5, 0.2684], ["H", 0.5, 0.8333, 0.2684], ["H", 0.5, 0.3333, 0.2684], ["H", 0.6667, 0.6667, 0.2684], ["H", 0.8333, 0.0, 0.2684], ["H", 0.6667, 0.1667, 0.2684], ["H", 0.8333, 0.5, 0.2684], ["H", 0.0, 0.8333, 0.2684], ["H", 0.0, 0.3333, 0.2684], ["Hf", 0.2781, 0.5702, 0.7613], ["O", 0.9927, 0.0008, 0.665], ["O", 0.5222, 0.6982, 0.9131], ["O", 0.1816, 0.8477, 0.6623], ["O", 0.933, 0.2238, 0.895], ["Hf", 0.7165, 0.1483, 0.7461], ["O", 0.2652, 0.3687, 0.8833], ["O", 0.1617, 0.8249, 0.9631], ["O", 0.7701, 0.6736, 0.888], ["Hf", 0.012, 0.364, 0.6922], ["O", 0.869, 0.5176, 0.8319], ["O", 0.6131, 0.0562, 0.9106], ["O", 0.4624, 0.6236, 0.7306], ["O", 0.1773, 0.6452, 0.8573], ["Hf", 0.0502, 0.6702, 0.7465], ["O", 0.8623, 0.9873, 0.8542], ["O", 0.2481, 0.7148, 0.7378], ["O", 0.3541, 0.0658, 0.8493], ["O", 0.057, 0.8132, 0.9082], ["O", 0.8591, 0.1814, 0.6644], ["O", 0.6402, 0.9974, 0.7139], ["O", 0.2303, 0.3731, 0.7813], ["O", 0.6603, 0.3384, 0.662], ["Hf", 0.8026, 0.9825, 0.693], ["O", 0.3059, 0.8042, 0.911], ["O", 0.8417, 0.1526, 0.9627], ["O", 0.2251, 0.191, 0.8347], ["O", 0.9875, 0.492, 0.6625], ["Hf", 0.8771, 0.0279, 0.8086], ["Hf", 0.7341, 0.0876, 0.8716], ["Hf", 0.0765, 0.6725, 0.8198], ["Hf", 0.4858, 0.8424, 0.9334], ["O", 0.4988, 0.0037, 0.9638], ["Hf", 0.5149, 0.887, 0.8074], ["O", 0.8968, 0.509, 0.9], ["Hf", 0.7355, 0.4666, 0.8731], ["O", 0.5296, 0.5274, 0.9606], ["O", 0.0812, 0.8049, 0.7852], ["Ca", 0.4006, 0.8465, 0.697], ["O", 0.7125, 0.8507, 0.7923], ["Ca", 0.332, 0.4842, 0.9318], ["O", 0.5018, 0.0337, 0.6624], ["Ca", 0.8132, 0.5354, 0.6928], ["O", 0.7188, 0.0817, 0.8237], ["O", 0.1223, 0.1037, 0.7233], ["Hf", 0.3808, 0.3586, 0.8083], ["O", 0.344, 0.6458, 0.6665], ["Hf", 0.0706, 0.6334, 0.9264], ["O", 0.737, 0.5727, 0.7427], ["Hf", 0.217, 0.0133, 0.8096], ["Hf", 0.1088, 0.4123, 0.874], ["O", 0.1054, 0.0798, 0.9028], ["O", 0.6444, 0.2642, 0.7227], ["O", 0.3507, 0.0759, 0.9065], ["O", 0.1847, 0.4085, 0.7241], ["Hf", 0.5821, 0.3691, 0.7542], ["Hf", 0.3727, 0.4764, 0.6936], ["O", 0.6655, 0.3219, 0.9633], ["Hf", 0.3528, 0.2328, 0.8738], ["O", 0.7882, 0.8569, 0.728], ["O", 0.5455, 0.5031, 0.7825], ["Hf", 0.5401, 0.1832, 0.9325], ["Hf", 0.9702, 0.1352, 0.9328], ["O", 0.4538, 0.3537, 0.716], ["O", 0.3181, 0.1644, 0.6622], ["O", 0.9619, 0.4773, 0.7232], ["O", 0.1506, 0.5114, 0.9134], ["O", 0.3503, 0.1553, 0.962], ["O", 0.0914, 0.5549, 0.7856], ["Hf", 0.8272, 0.3117, 0.8156], ["O", 0.5078, 0.3901, 0.8466], ["O", 0.346, 0.6839, 0.9629], ["O", 0.4281, 0.6861, 0.7914], ["O", 0.7263, 0.2675, 0.859], ["O", 0.1772, 0.3544, 0.6652], ["O", 0.0268, 0.0084, 0.9629], ["O", 0.5618, 0.3379, 0.9016], ["O", 0.0713, 0.8595, 0.8443], ["Hf", 0.7, 0.7087, 0.9321], ["O", 0.5048, 0.5003, 0.6612], ["Hf", 0.1402, 0.9658, 0.6937], ["O", 0.9123, 0.1853, 0.7218], ["O", 0.8307, 0.6828, 0.9621], ["Hf", 0.3217, 0.8741, 0.8669], ["O", 0.0021, 0.5176, 0.9638], ["O", 0.8367, 0.6905, 0.6612], ["O", 0.1459, 0.3017, 0.9602], ["Hf", 0.9464, 0.881, 0.8798], ["Hf", 0.0795, 0.2093, 0.752], ["O", 0.3884, 0.2033, 0.7857], ["O", 0.0215, 0.7846, 0.7166], ["O", 0.667, 0.8485, 0.6628], ["Hf", 0.4872, 0.1896, 0.6886], ["O", 0.5177, 0.9047, 0.858], ["O", 0.655, 0.8342, 0.9633], ["O", 0.3367, 0.0214, 0.7119], ["O", 0.8325, 0.9217, 0.9156], ["O", 0.7142, 0.3129, 0.7787], ["Hf", 0.6539, 0.7037, 0.7549], ["O", 0.3079, 0.8576, 0.8168], ["Hf", 0.1782, 0.9876, 0.935], ["O", 0.8903, 0.1866, 0.7791], ["O", 0.5558, 0.0072, 0.7722], ["O", 0.0592, 0.0608, 0.7881], ["O", 0.0014, 0.3248, 0.8349]]}, "structure_after_r2scan": {"lattice_angstrom": [[9.228, 5.328, 0.0], [-9.228, 5.328, 0.0], [0.0, 0.0, 43.859]], "sites_fractional": [["Si", 0.9967, 0.5009, 0.6247], ["Si", 0.1675, 0.8343, 0.6247], ["Si", 0.9965, 0.998, 0.626], ["Si", 0.1677, 0.3363, 0.6255], ["Si", 0.3337, 0.6618, 0.6279], ["Si", 0.3282, 0.1661, 0.6239], ["Si", 0.5023, 0.5011, 0.6236], ["Si", 0.6638, 0.834, 0.6248], ["Si", 0.499, 0.0052, 0.6249], ["Si", 0.6657, 0.3354, 0.6244], ["Si", 0.8335, 0.6728, 0.6249], ["Si", 0.8358, 0.1691, 0.6255], ["C", 0.1678, 0.6657, 0.6121], ["C", 0.3325, 0.0019, 0.6098], ["C", 0.1622, 0.1673, 0.6115], ["C", 0.3336, 0.4996, 0.6108], ["C", 0.496, 0.8338, 0.6121], ["C", 0.4979, 0.3322, 0.6101], ["C", 0.6653, 0.6691, 0.61], ["C", 0.8325, 0.0009, 0.6112], ["C", 0.6692, 0.169, 0.6111], ["C", 0.832, 0.5024, 0.6106], ["C", 0.0019, 0.8366, 0.6103], ["C", 0.0011, 0.3353, 0.611], ["Si", 0.1673, 0.6664, 0.5682], ["Si", 0.3331, 0.0003, 0.5673], ["Si", 0.1654, 0.1665, 0.5678], ["Si", 0.333, 0.5001, 0.5677], ["Si", 0.4984, 0.8328, 0.5682], ["Si", 0.4996, 0.3329, 0.5673], ["Si", 0.6664, 0.6672, 0.5674], ["Si", 0.8333, 0.0, 0.5678], ["Si", 0.6674, 0.167, 0.5677], ["Si", 0.8331, 0.5005, 0.5676], ["Si", 0.0004, 0.8342, 0.5676], ["Si", 0.0002, 0.3334, 0.5677], ["C", 0.1667, 0.5, 0.5532], ["C", 0.3333, 0.8333, 0.5532], ["C", 0.1667, 1.0, 0.5532], ["C", 0.3333, 0.3333, 0.5532], ["C", 0.5, 0.6667, 0.5532], ["C", 0.5, 0.1667, 0.5532], ["C", 0.6667, 0.5, 0.5532], ["C", 0.8333, 0.8333, 0.5532], ["C", 0.6667, 1.0, 0.5532], ["C", 0.8333, 0.3333, 0.5532], ["C", 0.0, 0.6667, 0.5532], ["C", 0.0, 0.1667, 0.5532], ["Si", 0.1667, 0.5, 0.51], ["Si", 0.3333, 0.8333, 0.51], ["Si", 0.1667, 1.0, 0.51], ["Si", 0.3333, 0.3333, 0.51], ["Si", 0.5, 0.6667, 0.51], ["Si", 0.5, 0.1667, 0.51], ["Si", 0.6667, 0.5, 0.51], ["Si", 0.8333, 0.8333, 0.51], ["Si", 0.6667, 1.0, 0.51], ["Si", 0.8333, 0.3333, 0.51], ["Si", 0.0, 0.6667, 0.51], ["Si", 0.0, 0.1667, 0.51], ["C", 0.1667, 0.6667, 0.4956], ["C", 0.3333, 0.0, 0.4956], ["C", 0.1667, 0.1667, 0.4956], ["C", 0.3333, 0.5, 0.4956], ["C", 0.5, 0.8333, 0.4956], ["C", 0.5, 0.3333, 0.4956], ["C", 0.6667, 0.6667, 0.4956], ["C", 0.8333, 0.0, 0.4956], ["C", 0.6667, 0.1667, 0.4956], ["C", 0.8333, 0.5, 0.4956], ["C", 0.0, 0.8333, 0.4956], ["C", 0.0, 0.3333, 0.4956], ["Si", 0.1667, 0.6667, 0.4526], ["Si", 0.3333, 0.0, 0.4526], ["Si", 0.1667, 0.1667, 0.4526], ["Si", 0.3333, 0.5, 0.4526], ["Si", 0.5, 0.8333, 0.4526], ["Si", 0.5, 0.3333, 0.4526], ["Si", 0.6667, 0.6667, 0.4526], ["Si", 0.8333, 0.0, 0.4526], ["Si", 0.6667, 0.1667, 0.4526], ["Si", 0.8333, 0.5, 0.4526], ["Si", 0.0, 0.8333, 0.4526], ["Si", 0.0, 0.3333, 0.4526], ["C", 1.0, 0.5, 0.4384], ["C", 0.1667, 0.8333, 0.4384], ["C", 0.0, 0.0, 0.4384], ["C", 0.1667, 0.3333, 0.4384], ["C", 0.3333, 0.6667, 0.4384], ["C", 0.3333, 0.1667, 0.4384], ["C", 0.5, 0.5, 0.4384], ["C", 0.6667, 0.8333, 0.4384], ["C", 0.5, 1.0, 0.4384], ["C", 0.6667, 0.3333, 0.4384], ["C", 0.8333, 0.6667, 0.4384], ["C", 0.8333, 0.1667, 0.4384], ["Si", 1.0, 0.5, 0.3952], ["Si", 0.1667, 0.8333, 0.3952], ["Si", 0.0, 0.0, 0.3952], ["Si", 0.1667, 0.3333, 0.3952], ["Si", 0.3333, 0.6667, 0.3952], ["Si", 0.3333, 0.1667, 0.3952], ["Si", 0.5, 0.5, 0.3952], ["Si", 0.6667, 0.8333, 0.3952], ["Si", 0.5, 1.0, 0.3952], ["Si", 0.6667, 0.3333, 0.3952], ["Si", 0.8333, 0.6667, 0.3952], ["Si", 0.8333, 0.1667, 0.3952], ["C", 0.1667, 0.6667, 0.3808], ["C", 0.3333, 0.0, 0.3808], ["C", 0.1667, 0.1667, 0.3808], ["C", 0.3333, 0.5, 0.3808], ["C", 0.5, 0.8333, 0.3808], ["C", 0.5, 0.3333, 0.3808], ["C", 0.6667, 0.6667, 0.3808], ["C", 0.8333, 0.0, 0.3808], ["C", 0.6667, 0.1667, 0.3808], ["C", 0.8333, 0.5, 0.3808], ["C", 0.0, 0.8333, 0.3808], ["C", 0.0, 0.3333, 0.3808], ["H", 0.1667, 0.6667, 0.3564], ["H", 0.3333, 0.0, 0.3564], ["H", 0.1667, 0.1667, 0.3564], ["H", 0.3333, 0.5, 0.3564], ["H", 0.5, 0.8333, 0.3564], ["H", 0.5, 0.3333, 0.3564], ["H", 0.6667, 0.6667, 0.3564], ["H", 0.8333, 0.0, 0.3564], ["H", 0.6667, 0.1667, 0.3564], ["H", 0.8333, 0.5, 0.3564], ["H", 0.0, 0.8333, 0.3564], ["H", 0.0, 0.3333, 0.3564], ["Si", 0.999, 0.4998, 0.9999], ["Si", 0.1655, 0.8278, 0.0008], ["Si", 0.0038, 0.9975, 0.0009], ["Si", 0.1611, 0.3251, 0.9978], ["Si", 0.3334, 0.666, 1.0], ["Si", 0.3374, 0.1654, 0.9998], ["Si", 0.506, 0.5029, 0.9978], ["Si", 0.6652, 0.8322, 0.0007], ["Si", 0.4993, 0.9989, 0.0015], ["Si", 0.6687, 0.3322, 0.9999], ["Si", 0.8328, 0.6669, 0.9992], ["Si", 0.8328, 0.163, 0.9996], ["C", 0.1672, 0.6641, 0.0147], ["C", 0.3321, 0.9975, 0.0146], ["C", 0.1696, 0.1656, 0.0138], ["C", 0.3322, 0.4957, 0.0116], ["C", 0.4995, 0.8325, 0.0149], ["C", 0.5017, 0.3341, 0.0132], ["C", 0.6673, 0.6669, 0.0144], ["C", 0.8353, 0.9978, 0.014], ["C", 0.6677, 0.165, 0.0143], ["C", 0.8328, 0.5001, 0.0139], ["C", 0.0004, 0.8306, 0.0144], ["C", 0.9992, 0.3314, 0.0133], ["Si", 0.1668, 0.6662, 0.0575], ["Si", 0.3328, 0.9994, 0.0576], ["Si", 0.1676, 0.1669, 0.0572], ["Si", 0.3328, 0.4986, 0.0563], ["Si", 0.4997, 0.833, 0.0577], ["Si", 0.5001, 0.3338, 0.0569], ["Si", 0.6666, 0.6664, 0.0572], ["Si", 0.8337, 0.9994, 0.0573], ["Si", 0.6672, 0.1665, 0.0574], ["Si", 0.8329, 0.5001, 0.0571], ["Si", 0.9997, 0.8326, 0.0574], ["Si", 1.0, 0.333, 0.0568], ["C", 0.1667, 0.5, 0.0716], ["C", 0.3333, 0.8333, 0.0716], ["C", 0.1667, 1.0, 0.0716], ["C", 0.3333, 0.3333, 0.0716], ["C", 0.5, 0.6667, 0.0716], ["C", 0.5, 0.1667, 0.0716], ["C", 0.6667, 0.5, 0.0716], ["C", 0.8333, 0.8333, 0.0716], ["C", 0.6667, 1.0, 0.0716], ["C", 0.8333, 0.3333, 0.0716], ["C", 0.0, 0.6667, 0.0716], ["C", 0.0, 0.1667, 0.0716], ["Si", 0.1667, 0.5, 0.1148], ["Si", 0.3333, 0.8333, 0.1148], ["Si", 0.1667, 1.0, 0.1148], ["Si", 0.3333, 0.3333, 0.1148], ["Si", 0.5, 0.6667, 0.1148], ["Si", 0.5, 0.1667, 0.1148], ["Si", 0.6667, 0.5, 0.1148], ["Si", 0.8333, 0.8333, 0.1148], ["Si", 0.6667, 1.0, 0.1148], ["Si", 0.8333, 0.3333, 0.1148], ["Si", 0.0, 0.6667, 0.1148], ["Si", 0.0, 0.1667, 0.1148], ["C", 0.1667, 0.6667, 0.1292], ["C", 0.3333, 0.0, 0.1292], ["C", 0.1667, 0.1667, 0.1292], ["C", 0.3333, 0.5, 0.1292], ["C", 0.5, 0.8333, 0.1292], ["C", 0.5, 0.3333, 0.1292], ["C", 0.6667, 0.6667, 0.1292], ["C", 0.8333, 0.0, 0.1292], ["C", 0.6667, 0.1667, 0.1292], ["C", 0.8333, 0.5, 0.1292], ["C", 0.0, 0.8333, 0.1292], ["C", 0.0, 0.3333, 0.1292], ["Si", 0.1667, 0.6667, 0.1722], ["Si", 0.3333, 0.0, 0.1722], ["Si", 0.1667, 0.1667, 0.1722], ["Si", 0.3333, 0.5, 0.1722], ["Si", 0.5, 0.8333, 0.1722], ["Si", 0.5, 0.3333, 0.1722], ["Si", 0.6667, 0.6667, 0.1722], ["Si", 0.8333, 0.0, 0.1722], ["Si", 0.6667, 0.1667, 0.1722], ["Si", 0.8333, 0.5, 0.1722], ["Si", 0.0, 0.8333, 0.1722], ["Si", 0.0, 0.3333, 0.1722], ["C", 1.0, 0.5, 0.1865], ["C", 0.1667, 0.8333, 0.1865], ["C", 0.0, 0.0, 0.1865], ["C", 0.1667, 0.3333, 0.1865], ["C", 0.3333, 0.6667, 0.1865], ["C", 0.3333, 0.1667, 0.1865], ["C", 0.5, 0.5, 0.1865], ["C", 0.6667, 0.8333, 0.1865], ["C", 0.5, 1.0, 0.1865], ["C", 0.6667, 0.3333, 0.1865], ["C", 0.8333, 0.6667, 0.1865], ["C", 0.8333, 0.1667, 0.1865], ["Si", 1.0, 0.5, 0.2296], ["Si", 0.1667, 0.8333, 0.2296], ["Si", 0.0, 0.0, 0.2296], ["Si", 0.1667, 0.3333, 0.2296], ["Si", 0.3333, 0.6667, 0.2296], ["Si", 0.3333, 0.1667, 0.2296], ["Si", 0.5, 0.5, 0.2296], ["Si", 0.6667, 0.8333, 0.2296], ["Si", 0.5, 1.0, 0.2296], ["Si", 0.6667, 0.3333, 0.2296], ["Si", 0.8333, 0.6667, 0.2296], ["Si", 0.8333, 0.1667, 0.2296], ["C", 0.1667, 0.6667, 0.244], ["C", 0.3333, 0.0, 0.244], ["C", 0.1667, 0.1667, 0.244], ["C", 0.3333, 0.5, 0.244], ["C", 0.5, 0.8333, 0.244], ["C", 0.5, 0.3333, 0.244], ["C", 0.6667, 0.6667, 0.244], ["C", 0.8333, 0.0, 0.244], ["C", 0.6667, 0.1667, 0.244], ["C", 0.8333, 0.5, 0.244], ["C", 0.0, 0.8333, 0.244], ["C", 0.0, 0.3333, 0.244], ["H", 0.1667, 0.6667, 0.2684], ["H", 0.3333, 0.0, 0.2684], ["H", 0.1667, 0.1667, 0.2684], ["H", 0.3333, 0.5, 0.2684], ["H", 0.5, 0.8333, 0.2684], ["H", 0.5, 0.3333, 0.2684], ["H", 0.6667, 0.6667, 0.2684], ["H", 0.8333, 0.0, 0.2684], ["H", 0.6667, 0.1667, 0.2684], ["H", 0.8333, 0.5, 0.2684], ["H", 0.0, 0.8333, 0.2684], ["H", 0.0, 0.3333, 0.2684], ["Hf", 0.2695, 0.5606, 0.7607], ["O", 0.99, 0.9958, 0.6645], ["O", 0.5185, 0.6929, 0.9127], ["O", 0.1765, 0.8433, 0.6616], ["O", 0.9276, 0.2137, 0.8945], ["Hf", 0.7122, 0.1402, 0.7455], ["O", 0.2587, 0.3591, 0.8831], ["O", 0.159, 0.8214, 0.9629], ["O", 0.766, 0.666, 0.8881], ["Hf", 0.0052, 0.3555, 0.6915], ["O", 0.8576, 0.5094, 0.8313], ["O", 0.6068, 0.048, 0.91], ["O", 0.4538, 0.6153, 0.7303], ["O", 0.1715, 0.6433, 0.8566], ["Hf", 0.0364, 0.6557, 0.7464], ["O", 0.8527, 0.9765, 0.8541], ["O", 0.234, 0.6998, 0.7368], ["O", 0.3423, 0.0544, 0.8494], ["O", 0.0581, 0.8089, 0.9071], ["O", 0.8557, 0.1756, 0.6638], ["O", 0.6363, 0.9916, 0.7129], ["O", 0.2237, 0.3641, 0.7805], ["O", 0.6543, 0.3325, 0.6618], ["Hf", 0.7987, 0.9741, 0.6925], ["O", 0.3029, 0.7962, 0.9109], ["O", 0.8361, 0.1485, 0.9624], ["O", 0.2186, 0.1828, 0.8345], ["O", 0.9845, 0.4869, 0.6622], ["Hf", 0.8673, 0.0146, 0.8083], ["Hf", 0.7261, 0.0771, 0.8712], ["Hf", 0.066, 0.6646, 0.8196], ["Hf", 0.4833, 0.837, 0.9337], ["O", 0.4957, 0.9994, 0.9637], ["Hf", 0.5046, 0.8792, 0.8069], ["O", 0.8964, 0.5045, 0.8991], ["Hf", 0.732, 0.4592, 0.8731], ["O", 0.5255, 0.5222, 0.9604], ["O", 0.0722, 0.795, 0.7845], ["Ca", 0.3948, 0.838, 0.697], ["O", 0.7062, 0.8383, 0.7916], ["Ca", 0.3274, 0.4797, 0.9319], ["O", 0.4961, 0.0265, 0.662], ["Ca", 0.8069, 0.5304, 0.6922], ["O", 0.7133, 0.0739, 0.8232], ["O", 0.1115, 0.0919, 0.723], ["Hf", 0.3729, 0.3496, 0.8083], ["O", 0.3406, 0.6424, 0.6658], ["Hf", 0.069, 0.6288, 0.9263], ["O", 0.7327, 0.5624, 0.7433], ["Hf", 0.2069, 0.0035, 0.8095], ["Hf", 0.0998, 0.3987, 0.8744], ["O", 0.0999, 0.0726, 0.9028], ["O", 0.634, 0.2517, 0.7228], ["O", 0.3469, 0.0688, 0.9067], ["O", 0.1769, 0.3993, 0.7235], ["Hf", 0.5742, 0.3578, 0.7542], ["Hf", 0.3665, 0.4684, 0.693], ["O", 0.6627, 0.3184, 0.9629], ["Hf", 0.3481, 0.2239, 0.8737], ["O", 0.7751, 0.8401, 0.7266], ["O", 0.5346, 0.4925, 0.7818], ["Hf", 0.5357, 0.1766, 0.933], ["Hf", 0.9651, 0.1292, 0.9334], ["O", 0.4498, 0.3475, 0.7157], ["O", 0.3161, 0.1621, 0.6618], ["O", 0.9491, 0.4629, 0.723], ["O", 0.1479, 0.5065, 0.9126], ["O", 0.346, 0.1522, 0.9616], ["O", 0.0788, 0.5441, 0.7854], ["Hf", 0.8222, 0.3045, 0.8154], ["O", 0.5014, 0.38, 0.8462], ["O", 0.3406, 0.6779, 0.9626], ["O", 0.4187, 0.6795, 0.7908], ["O", 0.7225, 0.2593, 0.8588], ["O", 0.1729, 0.3497, 0.6646], ["O", 0.0227, 0.0042, 0.9628], ["O", 0.5591, 0.3287, 0.901], ["O", 0.0551, 0.8511, 0.8429], ["Hf", 0.695, 0.7017, 0.9323], ["O", 0.5007, 0.4963, 0.661], ["Hf", 0.1331, 0.9548, 0.6934], ["O", 0.9066, 0.175, 0.7212], ["O", 0.8289, 0.6797, 0.9619], ["Hf", 0.3145, 0.8643, 0.8671], ["O", 0.9999, 0.5131, 0.9633], ["O", 0.8346, 0.6873, 0.6608], ["O", 0.1418, 0.2976, 0.96], ["Hf", 0.9405, 0.874, 0.8801], ["Hf", 0.0719, 0.1996, 0.7519], ["O", 0.3802, 0.1942, 0.7855], ["O", 0.0149, 0.7717, 0.7157], ["O", 0.6644, 0.8451, 0.662], ["Hf", 0.4818, 0.1809, 0.6879], ["O", 0.5103, 0.8974, 0.8571], ["O", 0.6509, 0.8292, 0.9631], ["O", 0.3294, 0.0121, 0.7112], ["O", 0.8277, 0.915, 0.9159], ["O", 0.7081, 0.302, 0.7785], ["Hf", 0.6452, 0.6914, 0.7548], ["O", 0.2998, 0.8522, 0.816], ["Hf", 0.1741, 0.9827, 0.9351], ["O", 0.8835, 0.1737, 0.7785], ["O", 0.5503, 0.9956, 0.7712], ["O", 0.0503, 0.0498, 0.7878], ["O", 0.0007, 0.3258, 0.834]]}, "definitions": "The barrier for holes is the channel's valence edge less the insulator's, and that for electrons is the insulator's conduction edge less the channel's. By our own rule, the glass's valence edge passes over one filled level for every 20 anions, which in oxides usually puts it 0.2 to 0.7 eV under the highest, and with nitrogen can put it further. Its conduction edge passes over up to as many empty levels that are spread over fewer than ten atoms.", "run_times": ["r²SCAN and HSE06 on the channel's crystal (8 atoms): 8 s on 16 vCPUs (Intel Xeon).", "melt, quench and vibrations of the glass with PET-MAD, 6 runs (99 atoms): 1,165 to 2,119 s each on 4 vCPUs (AMD EPYC, Intel Xeon).", "r²SCAN relaxation of the glass in the DFT code, 6 runs (99 atoms): 106 to 568 s each on 16 vCPUs (AMD EPYC, Intel Xeon).", "levels of the glass in the DFT code, once with HSE06 and twice with dielectric-dependent PBE0, 6 runs (99 atoms): 459 to 1,024 s each on 16 vCPUs (AMD EPYC, Intel Xeon).", "melt and quench of the insulator on the channel with PET-MAD, 10 runs (273 atoms): 563 to 1,640 s each on 16 vCPUs (AMD EPYC, Intel Xeon).", "r²SCAN relaxation of the stack in the DFT code, 10 runs (369 atoms): 246 to 694 s each on 16 vCPUs (AMD EPYC, Intel Xeon)."]}